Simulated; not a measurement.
{"formula": "Sr3CrN4", "space_group": "Pnma", "property": "band gap", "method": {"name": "HSE06, without phonons or spin–orbit coupling, but for the values that name the coupling", "program": "dft", "known_error": "In our tests on eight compounds of Cr, Fe, Co or Ni without moments, HSE06's gap was always wider than the measured one, by 0.5 to 2.3 eV, about as much as it lay above plain r²SCAN's."}, "notes": ["Coordinates of k are in the reciprocal axes of the conventional cell."], "caution": "The crystal's structure or ground state is in some doubt; see the notes after the results.", "structure": {"cell": {"a": 7.412, "b": 8.874, "c": 7.617}, "sites": [["Sr", "4c", 0.1513, 0.25, 0.0693], ["Sr", "8d", 0.0518, 0.5441, 0.2818], ["Cr", "4c", 0.2171, 0.25, 0.5127], ["N", "4c", 0.0014, 0.25, 0.4264], ["N", "4c", 0.2013, 0.25, 0.7425], ["N", "8d", 0.1709, 0.5866, 0.9513]], "relaxed_in": "r²SCAN", "starting_structure": "a calculated one from the Alexandria database"}, "values": {"band_gap_eV": 2.68, "gap_type": "direct", "valence_top_at": "Γ", "conduction_bottom_at": "Γ", "least_direct_gap_eV": 2.68, "band_gap_with_spin_orbit_eV": 2.68}, "ground_state": {"method": "r²SCAN", "program": "dft", "energy_above_hull_meV_per_atom": 38, "band_gap_eV": 1.9, "magnetic_order": "none"}, "notes_on_the_results": {"notes": ["The valence bands are as high at a point near k = (0, 0, 0.25), to within 0.01 eV.", "Spin–orbit coupling doesn't change the gap in r²SCAN on this structure, and so is taken not to change HSE06's.", "The remaining notes are on the crystal's structure and ground state.", "The crystal lies 38 meV per atom above another structure of this formula, a measured one (COD 8100364) in space group Pbca."]}, "run_times": {"this_property": ["HSE06 single point with band energies (32 atoms, 3×3×3 k-mesh, bands at 8 k-points): 28 s on 16 vCPUs (AMD EPYC).", "r²SCAN+SOC single point with band energies (32 atoms, 3×3×3 k-mesh, with a search for the band edges over many further k-points): 43 s on 16 vCPUs (Intel Xeon).", "Together these used 19 vCPU-minutes.", "Of these, the runs added for a study of the band edges with spin–orbit coupling (methods run: r²SCAN+SOC) used 11 vCPU-minutes.", "A calculation may also rest on runs that weren't added for it."]}}